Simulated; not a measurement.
{"material": "R32 Ni₃Se₂(10-11) on P4/mmm TiAlN₂(001) [rock salt (100)]", "family": "joints between two conductors", "design": {"substrate": "TiAlN2", "film": "Ni3Se2", "fit": 1}, "method": "One abrupt interface between two stoichiometric slabs in vacuum, at 0 K, with the film strained to the substrate. Indices are on the axes of each space group's standard setting. Each crystal was relaxed beforehand in r²SCAN+rVV10 in VASP. The learned potential PET-MAD ranked its faces and endings, and with D3 chose the arrangement, and but for magnetic metals and some other magnets set the film's thinning and inner displacements and each slab's far face, which DFT holds as they are. r²SCAN+rVV10 in our DFT code (PAW, 480 eV, dipole correction) relaxed up to 6 Å on each side of the interface, and the same atoms of each slab alone, for up to three pairs of endings. The values are those of the pair with the highest work of separation less the cost of its two cuts, which is the potential's less what the bare slabs gain in DFT.", "check_against_measurements": {"summary": "The works were compared with published values for 30 pairs. The 6 pairs of solid elements, whose values rest on estimated surface energies, were 0.27 J/m² off (root mean square), but the 24 of a metal on a carbide, nitride or boride, mostly measured as liquid drops and then raised by 28% (the median by which the solid metals' calculated surface energies exceed their liquids' measured surface tensions), were 1.3 J/m² too high on average, and their differences hardly beat predicting none (1.15 against 1.26 J/m²). The work functions of 41 faces, nearly all of elements, were 0.31 eV off, and 0.11 eV too low on average. Works between other compounds, and the distance, are unchecked. About a fifth of the library was added after this comparison: most of its magnets, ordered alloys and semimetals, every crystal of over 24 atoms, and those with Pr, Nd or a noble gas.", "properties": {"work of separation": {"bar": "missed, with an error in a change of 1.18 J/m², against a bar of 0.45 and 1.44 for predicting no change", "least_change_taken_as_resolved": "1.45 J/m²"}, "contact potential": {"bar": "missed, with an error in a change of 0.41 eV, against a bar of 0.30 and 0.82 for predicting no change", "least_change_taken_as_resolved": "0.45 eV"}}}, "warnings": ["Under this face, TiAlN₂'s ordered cell has planes with unlike shares of Al and Ti, where a random alloy's are alike. So its bare levels and the values belong to this ordering and ending, and needn't be the alloy's.", "TiAlN₂ is a small ordered cell, which stands for a crystal whose mixed atoms are usually disordered.", "Nothing tests how far the two crystals would react in time, or whether this interface could be grown. Other faces, endings or oxygen contents can give very different values."], "substrate": {"formula": "TiAlN2", "space_group": "P4/mmm", "lattice_lengths_A": [2.923, 2.923, 4.207], "face": "(001)", "cells_in_the_ending": 1, "outer_planes_before_relaxing": "TiN, AlN at 2.1 Å", "on_the_relaxed_bare_face": "each element's outermost atom lies at a depth of 0.0 Å for N, 0.0 Å for Ti and 2.1 Å for Al", "bare_work_function_eV": 1.64}, "film": {"formula": "Ni3Se2", "space_group": "R32", "lattice_lengths_A": [5.96, 5.96, 7.173], "face": "(10-11)", "cells_in_the_ending": 1, "outer_planes_before_relaxing": "NiSe, Ni at 1.1 Å, NiSe at 2.1 Å", "on_the_relaxed_bare_face": "each element's outermost atom lies at a depth of 0.0 Å for Se and 0.3 Å for Ni", "note": "The lattice lengths are the unstrained crystal's, and the bare levels the strained film's.", "bare_work_function_eV": 4.63}, "fit": "1 cell of Ni₃Se₂(10-11) on 2 of TiAlN₂(001), with [01-1-1] along [110], in 17.1 Å² and 39 atoms; the film is strained by −0.8% and −1.9% in the plane and +1.4% along its normal", "values": {"work_of_separation_J_per_m2": 1.9, "shortest_distance_across_A": 1.94, "contact_potential_eV": 2.99}, "standard_errors": {}, "definitions": {"work_of_separation_J_per_m2": "The energy to part the interface into two relaxed slabs, with the film still strained.", "shortest_distance_across_A": "The shortest distance between an atom of the substrate and one of the film.", "contact_potential_eV": "The film's work function less the substrate's, on the bare faces that join."}, "search": ["the learned potential PET-MAD, with D3's dispersion, relaxed 32 placings of 2 pairs of endings, and has a work of separation of 1.91 J/m² for this one", "TiAlN₂ ends, before relaxing and in one cell of its face, in TiN, AlN at 2.1 Å", "Ni₃Se₂ ends, before relaxing and in one cell of its face, in NiSe, Ni at 1.1 Å, NiSe at 2.1 Å", "TiAlN₂'s indices are on its ordered cell's axes, and its (001) is the (100) face of its parent rock salt", "Ni₃Se₂ is chiral, and the search may have laid it in either hand"], "other_endings": ["in the same DFT with TiAlN₂ ending in AlN, TiN at 2.1 Å, which ranks 0.49 J/m² behind: contact potential +2.07 eV and work of separation 1.40 J/m², with a bare work function of 2.56 eV for TiAlN₂ and Ni–Al nearest across (its joined cell's furthest atom, of Al, moved 0.42 Å)"], "bonding": "shortest distance across 1.94 Å (Ni–N, the film's atom first); contacts within 1.17 times their covalent radii and 0.7 Å of both atoms' shortest: Ni–N 5.9 per nm² at 1.94 Å, Se–Ti 5.9 per nm² at 2.56 Å", "structure": {"cell_A": [[2.923, 2.923, 0.0], [-2.923, 2.923, 0.0], [0.0, 0.0, 38.4]], "symbols": "Al N Ti N Al N Ti N Al N Ti N Al N Ti N Al N Ti N Al N Ti N Se Ni Ni Ni Se Se Ni Ni Ni Se Se Ni Ni Ni Se", "substrate_atoms": 24, "positions_from_the_learned_potential_A": [[-0.0, 0.0, 7.52], [1.46, 1.46, 7.43], [1.46, 1.46, 9.59], [2.92, 2.92, 9.59], [0.0, 0.0, 11.67], [1.46, 1.46, 11.67], [-1.46, 4.38, 13.76], [-0.0, 5.84, 13.73], [-2.92, 2.92, 15.83], [-1.46, 4.38, 15.81], [-1.44, 4.39, 18.01], [2.91, 2.92, 17.74], [-0.0, 2.93, 7.52], [1.46, 4.39, 7.43], [1.46, 4.38, 9.59], [-0.0, 2.92, 9.59], [-0.0, 2.92, 11.67], [1.46, 4.39, 11.67], [1.46, 4.38, 13.75], [0.0, 2.92, 13.74], [0.01, 2.93, 15.85], [-1.46, 1.46, 15.82], [-1.45, 1.48, 17.92], [0.02, 2.93, 17.85], [0.66, 3.56, 30.97], [-1.47, 2.75, 30.64], [-0.78, 5.06, 29.79], [0.05, 2.96, 28.69], [0.66, 0.7, 28.65], [0.83, 3.64, 26.62], [-1.41, 2.93, 26.58], [-0.67, 5.1, 25.53], [0.07, 2.93, 24.48], [-2.17, 3.64, 24.43], [0.88, 3.64, 22.38], [-1.33, 2.92, 22.36], [-0.64, 5.09, 21.24], [0.07, 2.97, 19.85], [0.75, 0.77, 20.35]], "relaxed_positions_A": [[-0.0, 0.0, 7.52], [1.46, 1.46, 7.43], [1.46, 1.46, 9.59], [2.92, 2.92, 9.59], [0.0, 0.0, 11.67], [1.46, 1.46, 11.67], [-1.46, 4.39, 13.79], [0.0, 5.85, 13.75], [-2.92, 2.93, 15.9], [-1.46, 4.39, 15.87], [-1.45, 4.39, 18.11], [2.92, 2.92, 17.81], [-0.0, 2.93, 7.52], [1.46, 4.39, 7.43], [1.46, 4.38, 9.59], [-0.0, 2.92, 9.59], [0.0, 2.92, 11.67], [1.46, 4.39, 11.67], [1.46, 4.39, 13.79], [-0.0, 2.92, 13.76], [0.01, 2.93, 15.92], [-1.46, 1.47, 15.88], [-1.46, 1.47, 18.07], [0.01, 2.93, 17.9], [0.63, 3.59, 31.14], [-1.5, 2.78, 30.81], [-0.81, 5.09, 29.96], [0.02, 2.98, 28.86], [0.63, 0.73, 28.82], [0.81, 3.67, 26.8], [-1.43, 2.96, 26.76], [-0.7, 5.13, 25.7], [0.05, 2.96, 24.65], [-2.18, 3.66, 24.61], [0.89, 3.63, 22.55], [-1.33, 2.93, 22.53], [-0.59, 5.08, 21.41], [0.09, 2.96, 19.84], [0.79, 0.77, 20.48]], "largest_force_eV_per_A": 0.068}, "run_times": ["structure search with the learned potential PET-MAD and D3 (39 atoms): 119 s on 16 vCPUs (AMD EPYC).", "r²SCAN+rVV10 relaxation of a slab in our DFT code, 5 runs (15 to 39 atoms): 22 to 66 s each on 16 vCPUs (AMD EPYC).", "r²SCAN+rVV10 single point of a slab in our DFT code, 5 runs (15 to 39 atoms): 12 to 91 s each on 16 vCPUs (AMD EPYC, Intel Xeon)."]}